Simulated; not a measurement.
{"formula": "Sc2Ni3Pd3", "space_group": "Pmmm", "property": "magnetic ground state among collinear orders", "method": {"name": "r²SCAN", "program": "dft", "known_error": "On metals of V to Ni other than oxides and halides in our tests, it told rightly whether a magnet has a net moment or is an antiferromagnet in 82 of 96, made strong magnets' net moments 14% too large on average, and gave moments to 13 of 22 that have no magnetic order. Its competing phases and elements may have used any of our builds. Put on one zero, their energies agreed within 0.13 meV per atom in nine of ten, but about one magnetic run in fifty ended in another state."}, "notes": ["The moments are spins alone, and a site's is that within a sphere whose radius is about 0.4 of its atom's shortest bond.", "A label such as Ni1 counts that element's sites, in the structure's order.", "Moments that are too large can reverse the polarisation's sign, as they do in iron.", "In our tests r²SCAN made most magnetic metals' net moments too large, a few by over half. A weak moment can be several times too large, and even a large one may not be real."], "caution": "Some of these results are doubtful; see the notes after them.", "structure": {"cell": {"a": 3.863, "b": 3.869, "c": 7.553}, "sites": [["Sc", "2q", 0, 0, 0.2453], ["Ni", "1e", 0, 0.5, 0], ["Ni", "2t", 0.5, 0.5, 0.2415], ["Pd", "1b", 0.5, 0, 0], ["Pd", "1d", 0.5, 0, 0.5], ["Pd", "1g", 0, 0.5, 0.5]], "relaxed_in": "r²SCAN", "starting_structure": "a calculated one from the Alexandria database"}, "values": {"magnetic_order": "ferromagnetic", "kind_of_order_is_decided_in_this_method": true, "net_moment_μB_per_formula_unit": 0.97, "magnetisation_T": 0.1, "site_moments_μB": {"Sc": -0.07, "Ni1": 0.35, "Ni2": 0.42, "Pd1": 0.05, "Pd2": 0.06, "Pd3": 0.05}, "spin_polarisation_at_fermi_level_percent": -72, "list_of_orders": [{"order": "parallel spins", "energy_meV_per_magnetic_atom": 0}, {"order": "spins opposed in none of the Ni1–Ni1 pairs at 3.87 Å, none of the Ni2–Ni2 pairs at 3.87 Å and all at 3.90 Å", "energy_meV_per_magnetic_atom": 8.3}, {"order": "spins opposed in half of the Ni1–Ni1 pairs at 3.87 Å, half of the Ni2–Ni2 pairs at 3.87 Å and all at 3.90 Å (0.2 μB on Ni)", "energy_meV_per_magnetic_atom": 18.7}]}, "ground_state": {"method": "r²SCAN", "program": "dft", "energy_above_hull_meV_per_atom": 53}, "notes_on_the_results": {"notes": ["By their coarse meshes of k-points, the list's energies can be several meV off.", "The polarisation is averaged over about 0.1 eV, and is negative since it favours the minority spin.", "DFT often gives a metal weak moments that the real one lacks, so this one's may not be real.", "This is the lowest state found from 17 collinear starts. The list's distances and energies, per Ni, are from rougher runs with fewer k-points, on the structure relaxed from parallel spins. With the full k-points, and relaxed only where that promised a gain, the best other state lies 8.0 meV per Ni higher. The list leaves out further states, from +21 up."]}}